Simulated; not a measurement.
{"formula": "LaV3O9", "space_group": "C222_1", "property": "infrared spectrum", "method": {"name": "r²SCAN, from the harmonic vibrations at Γ and the Born charges", "program": "dft", "known_error": "In our tests of r²SCAN on 200 measured infrared and Raman lines of 41 crystals, half of the frequencies were within 1.6% and nine in ten within 7%, soft ones worst, but no intensity was compared with a measurement."}, "notes": ["By symmetry, the optical modes are 18A, seen in Raman spectra alone; and 20B1 + 19B2 + 18B3, seen in both Raman and infrared spectra.", "Only a few kinds of bond are examined in naming a mode's motion, so it may also stretch others.", "The lines are at their harmonic, transverse frequencies. Stability away from Γ wasn't calculated. Intensities are areas, averaged over directions and for a mole of the formula as it's written. A relative one has the largest as 100, and is null where symmetry forbids the line. Brackets give the direction of the field that is absorbed. Only the main shares of the kinetic energy are given.", "The remaining notes are on the crystal's structure and ground state.", "In our tests on thirteen oxides of pentavalent V, the gap in r²SCAN was from 13% narrower than the measured one to 30% wider, and more often wider."], "caution": "Some of these results are doubtful; see the notes after them.", "structure": {"cell": {"a": 9.054, "b": 11.967, "c": 7.758}, "sites": [["La", "4a", 0.1125, 0, 0], ["V", "4a", 0.7482, 0, 0], ["V", "8c", 0.02, 0.3226, 0.4645], ["O", "4b", 0, 0.3672, 0.25], ["O", "8c", 0.0053, 0.186, 0.4776], ["O", "8c", 0.1349, 0.3883, 0.9361], ["O", "8c", 0.1414, 0.0221, 0.6696], ["O", "8c", 0.1799, 0.3704, 0.537]], "relaxed_in": "r²SCAN", "starting_structure": "a calculated one from the Alexandria database"}, "values": {"infrared_active_lines": 57, "strongest_line_cm-1": 831, "its_intensity_km_per_mol": 2607, "total_intensity_km_per_mol": 14444, "highest_polar_longitudinal_frequency_cm-1": 1039, "lines": [{"frequency_cm-1": 23, "symmetry": "B1 (∥ c)", "relative_intensity": 0, "raman_active": true, "kinetic_energy": "O 45%, V 38%, La 17%"}, {"frequency_cm-1": 42, "symmetry": "B1 (∥ c)", "relative_intensity": 0, "raman_active": true, "kinetic_energy": "O 75%"}, {"frequency_cm-1": 48, "symmetry": "B3 (∥ a)", "relative_intensity": 0, "raman_active": true, "kinetic_energy": "O 59%, V 39%"}, {"frequency_cm-1": 53, "symmetry": "B2 (∥ b)", "relative_intensity": 0, "raman_active": true, "kinetic_energy": "O 80%"}, {"frequency_cm-1": 64, "symmetry": "B1 (∥ c)", "relative_intensity": 0, "raman_active": true, "kinetic_energy": "O 55%, V 27%, La 18%"}, {"frequency_cm-1": 66, "symmetry": "A", "relative_intensity": null, "raman_active": true, "kinetic_energy": "La 42%, O 32%, V 27%"}, {"frequency_cm-1": 81, "symmetry": "B1 (∥ c)", "relative_intensity": 3, "raman_active": true, "kinetic_energy": "La 54%, O 23%, V 23%"}, {"frequency_cm-1": 84, "symmetry": "B2 (∥ b)", "relative_intensity": 0, "raman_active": true, "kinetic_energy": "La 57%, O 33%"}, {"frequency_cm-1": 91, "symmetry": "A", "relative_intensity": null, "raman_active": true, "kinetic_energy": "O 79%, V 21%"}, {"frequency_cm-1": 92, "symmetry": "B3 (∥ a)", "relative_intensity": 0, "raman_active": true, "kinetic_energy": "O 69%, V 23%"}, {"frequency_cm-1": 98, "symmetry": "B2 (∥ b)", "relative_intensity": 0, "raman_active": true, "kinetic_energy": "O 60%, La 25%"}, {"frequency_cm-1": 100, "symmetry": "B1 (∥ c)", "relative_intensity": 0, "raman_active": true, "kinetic_energy": "O 72%, V 16%"}, {"frequency_cm-1": 111, "symmetry": "B2 (∥ b)", "relative_intensity": 2, "raman_active": true, "kinetic_energy": "O 45%, V 28%, La 27%"}, {"frequency_cm-1": 129, "symmetry": "A", "relative_intensity": null, "raman_active": true, "kinetic_energy": "O 51%, V 26%, La 22%"}, {"frequency_cm-1": 140, "symmetry": "B3 (∥ a)", "relative_intensity": 4, "raman_active": true, "kinetic_energy": "O 53%, V 27%, La 19%"}, {"frequency_cm-1": 150, "symmetry": "B2 (∥ b)", "relative_intensity": 0, "raman_active": true, "kinetic_energy": "O 47%, V 42%"}, {"frequency_cm-1": 161, "symmetry": "B1 (∥ c)", "relative_intensity": 6, "raman_active": true, "kinetic_energy": "O 46%, V 40%"}, {"frequency_cm-1": 164, "symmetry": "B1 (∥ c)", "relative_intensity": 0, "raman_active": true, "kinetic_energy": "O 53%, La 35%"}, {"frequency_cm-1": 166, "symmetry": "B2 (∥ b)", "relative_intensity": 13, "raman_active": true, "kinetic_energy": "O 47%, La 35%, V 19%"}, {"frequency_cm-1": 167, "symmetry": "A", "relative_intensity": null, "raman_active": true, "kinetic_energy": "O 46%, V 28%, La 25%"}, {"frequency_cm-1": 172, "symmetry": "B3 (∥ a)", "relative_intensity": 16, "raman_active": true, "kinetic_energy": "O 45%, La 34%, V 20%"}, {"frequency_cm-1": 177, "symmetry": "A", "relative_intensity": null, "raman_active": true, "kinetic_energy": "O 78%"}, {"frequency_cm-1": 193, "symmetry": "B1 (∥ c)", "relative_intensity": 0, "raman_active": true, "kinetic_energy": "O 88%"}, {"frequency_cm-1": 195, "symmetry": "B3 (∥ a)", "relative_intensity": 0, "raman_active": true, "kinetic_energy": "O 82%, V 18%"}, {"frequency_cm-1": 196, "symmetry": "B2 (∥ b)", "relative_intensity": 1, "raman_active": true, "kinetic_energy": "O 72%, V 26%"}, {"frequency_cm-1": 208, "symmetry": "B3 (∥ a)", "relative_intensity": 6, "raman_active": true, "kinetic_energy": "O 93%"}, {"frequency_cm-1": 222, "symmetry": "A", "relative_intensity": null, "raman_active": true, "kinetic_energy": "O 82%, V 18%"}, {"frequency_cm-1": 225, "symmetry": "B3 (∥ a)", "relative_intensity": 0, "raman_active": true, "kinetic_energy": "O 74%, V 26%"}, {"frequency_cm-1": 232, "symmetry": "B2 (∥ b)", "relative_intensity": 0, "raman_active": true, "kinetic_energy": "O 81%, V 18%"}, {"frequency_cm-1": 235, "symmetry": "B1 (∥ c)", "relative_intensity": 2, "raman_active": true, "kinetic_energy": "O 77%, V 22%"}, {"frequency_cm-1": 236, "symmetry": "B2 (∥ b)", "relative_intensity": 2, "raman_active": true, "kinetic_energy": "O 81%, V 18%"}, {"frequency_cm-1": 237, "symmetry": "A", "relative_intensity": null, "raman_active": true, "kinetic_energy": "O 89%"}, {"frequency_cm-1": 241, "symmetry": "B1 (∥ c)", "relative_intensity": 0, "raman_active": true, "kinetic_energy": "O 63%, V 37%"}, {"frequency_cm-1": 261, "symmetry": "A", "relative_intensity": null, "raman_active": true, "kinetic_energy": "O 78%, V 21%"}, {"frequency_cm-1": 272, "symmetry": "B1 (∥ c)", "relative_intensity": 1, "raman_active": true, "kinetic_energy": "O 92%"}, {"frequency_cm-1": 278, "symmetry": "B2 (∥ b)", "relative_intensity": 2, "raman_active": true, "kinetic_energy": "O 88%"}, {"frequency_cm-1": 285, "symmetry": "B3 (∥ a)", "relative_intensity": 0, "raman_active": true, "kinetic_energy": "O 96%"}, {"frequency_cm-1": 313, "symmetry": "B3 (∥ a)", "relative_intensity": 0, "raman_active": true, "kinetic_energy": "O 83%, V 17%"}, {"frequency_cm-1": 313, "symmetry": "A", "relative_intensity": null, "raman_active": true, "kinetic_energy": "O 95%"}, {"frequency_cm-1": 318, "symmetry": "B2 (∥ b)", "relative_intensity": 2, "raman_active": true, "kinetic_energy": "O 87%"}, {"frequency_cm-1": 319, "symmetry": "B1 (∥ c)", "relative_intensity": 0, "raman_active": true, "kinetic_energy": "O 81%, V 19%"}, {"frequency_cm-1": 333, "symmetry": "B1 (∥ c)", "relative_intensity": 0, "raman_active": true, "kinetic_energy": "O 89%"}, {"frequency_cm-1": 334, "symmetry": "B2 (∥ b)", "relative_intensity": 0, "raman_active": true, "kinetic_energy": "O 81%, V 19%"}, {"frequency_cm-1": 340, "symmetry": "A", "relative_intensity": null, "raman_active": true, "kinetic_energy": "O 80%, V 20%"}, {"frequency_cm-1": 341, "symmetry": "B2 (∥ b)", "relative_intensity": 2, "raman_active": true, "kinetic_energy": "O 80%, V 20%"}, {"frequency_cm-1": 341, "symmetry": "B3 (∥ a)", "relative_intensity": 2, "raman_active": true, "kinetic_energy": "O 88%"}, {"frequency_cm-1": 347, "symmetry": "A", "relative_intensity": null, "raman_active": true, "kinetic_energy": "O 88%"}, {"frequency_cm-1": 367, "symmetry": "B1 (∥ c)", "relative_intensity": 0, "raman_active": true, "kinetic_energy": "O 83%, V 17%"}, {"frequency_cm-1": 373, "symmetry": "B3 (∥ a)", "relative_intensity": 0, "raman_active": true, "kinetic_energy": "O 79%, V 21%"}, {"frequency_cm-1": 378, "symmetry": "A", "relative_intensity": null, "raman_active": true, "kinetic_energy": "O 87%"}, {"frequency_cm-1": 411, "symmetry": "B3 (∥ a)", "relative_intensity": 5, "raman_active": true, "kinetic_energy": "O 84%, V 16%"}, {"frequency_cm-1": 524, "symmetry": "A", "relative_intensity": null, "raman_active": true, "kinetic_energy": "O 53%, V 47%"}, {"frequency_cm-1": 526, "symmetry": "B2 (∥ b)", "relative_intensity": 3, "raman_active": true, "kinetic_energy": "V 52%, O 47%"}, {"frequency_cm-1": 552, "symmetry": "B3 (∥ a)", "relative_intensity": 0, "raman_active": true, "kinetic_energy": "O 65%, V 35%"}, {"frequency_cm-1": 581, "symmetry": "A", "relative_intensity": null, "raman_active": true, "kinetic_energy": "O 52%, V 48%"}, {"frequency_cm-1": 605, "symmetry": "B1 (∥ c)", "relative_intensity": 12, "raman_active": true, "kinetic_energy": "O 52%, V 48%", "motion": "stretches V–O"}, {"frequency_cm-1": 631, "symmetry": "B2 (∥ b)", "relative_intensity": 3, "raman_active": true, "kinetic_energy": "V 53%, O 47%", "motion": "stretches V–O"}, {"frequency_cm-1": 688, "symmetry": "B1 (∥ c)", "relative_intensity": 24, "raman_active": true, "kinetic_energy": "O 80%, V 20%", "motion": "stretches V–O"}, {"frequency_cm-1": 751, "symmetry": "B2 (∥ b)", "relative_intensity": 74, "raman_active": true, "kinetic_energy": "O 75%, V 25%", "motion": "stretches V–O"}, {"frequency_cm-1": 760, "symmetry": "B3 (∥ a)", "relative_intensity": 66, "raman_active": true, "kinetic_energy": "O 71%, V 29%", "motion": "stretches V–O"}, {"frequency_cm-1": 796, "symmetry": "A", "relative_intensity": null, "raman_active": true, "kinetic_energy": "O 70%, V 30%", "motion": "stretches V–O"}, {"frequency_cm-1": 831, "symmetry": "B1 (∥ c)", "relative_intensity": 100, "raman_active": true, "kinetic_energy": "O 67%, V 33%", "motion": "stretches V–O"}, {"frequency_cm-1": 838, "symmetry": "B1 (∥ c)", "relative_intensity": 0, "raman_active": true, "kinetic_energy": "O 68%, V 32%", "motion": "stretches V–O"}, {"frequency_cm-1": 879, "symmetry": "B2 (∥ b)", "relative_intensity": 2, "raman_active": true, "kinetic_energy": "O 67%, V 33%", "motion": "stretches V–O"}, {"frequency_cm-1": 893, "symmetry": "B3 (∥ a)", "relative_intensity": 0, "raman_active": true, "kinetic_energy": "O 70%, V 30%", "motion": "stretches V–O"}, {"frequency_cm-1": 895, "symmetry": "A", "relative_intensity": null, "raman_active": true, "kinetic_energy": "O 64%, V 35%", "motion": "stretches V–O"}, {"frequency_cm-1": 896, "symmetry": "B3 (∥ a)", "relative_intensity": 77, "raman_active": true, "kinetic_energy": "O 74%, V 26%", "motion": "stretches V–O"}, {"frequency_cm-1": 910, "symmetry": "B1 (∥ c)", "relative_intensity": 0, "raman_active": true, "kinetic_energy": "O 64%, V 36%", "motion": "stretches V–O"}, {"frequency_cm-1": 916, "symmetry": "B2 (∥ b)", "relative_intensity": 85, "raman_active": true, "kinetic_energy": "O 65%, V 34%", "motion": "stretches V–O"}, {"frequency_cm-1": 926, "symmetry": "A", "relative_intensity": null, "raman_active": true, "kinetic_energy": "O 94%", "motion": "stretches V–O"}, {"frequency_cm-1": 927, "symmetry": "B3 (∥ a)", "relative_intensity": 18, "raman_active": true, "kinetic_energy": "O 88%", "motion": "stretches V–O"}, {"frequency_cm-1": 968, "symmetry": "B2 (∥ b)", "relative_intensity": 9, "raman_active": true, "kinetic_energy": "O 85%, V 15%", "motion": "stretches V–O"}, {"frequency_cm-1": 974, "symmetry": "B1 (∥ c)", "relative_intensity": 6, "raman_active": true, "kinetic_energy": "O 95%", "motion": "stretches V–O"}, {"frequency_cm-1": 982, "symmetry": "B3 (∥ a)", "relative_intensity": 0, "raman_active": true, "kinetic_energy": "O 93%", "motion": "stretches V–O"}, {"frequency_cm-1": 995, "symmetry": "A", "relative_intensity": null, "raman_active": true, "kinetic_energy": "O 81%, V 19%", "motion": "stretches V–O"}]}, "ground_state": {"method": "r²SCAN", "program": "dft", "energy_above_hull_meV_per_atom": 34, "magnetic_order": "none"}, "notes_on_the_results": {"notes": ["The second strongest line, at 916 cm⁻¹, is 85% as strong as the strongest, so a small error could make them change places.", "The Born charges, as means over directions and each element's atoms, are 5.25 for La, 4.10 for V and −1.95 for O. A line's dipole needn't follow from the mean Born charges, since their principal values run from 4.01 to 6.08 for La, from 3.23 to 4.99 for V and from −4.82 to −0.43 for O.", "The lowest vibration at Γ, at 23 cm⁻¹, is too near zero to tell whether the crystal would distort.", "The remaining notes are on the crystal's structure and ground state.", "Another structure of this formula, one from the Materials Project in space group P2_1/m, lies 19 meV per atom below the crystal."]}, "run_times": {"this_property": ["r²SCAN DFPT Γ-point phonons, permittivity and Born charges with their ground state (26 atoms, 3×3×3 k-mesh, further k-points of its own for the field's response): 2.1 min on 16 vCPUs (AMD EPYC)."]}}